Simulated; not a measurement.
{"film": "amorphous InGaZnO₄", "defect": "an oxygen vacancy", "method": "Plane-wave PAW DFT in VASP 6.6.1, with the potentials In_d, Ga_d_GW, Zn, O and H, at 450 eV, in a periodic amorphous cell of about 72 metal atoms, made self-consistent at the one k-point (¼, ¼, ¼). Each run begins with a rough one in PBEsol, which in a charged cell gives a BRMIX warning, as it starts from neutral atoms. Every run is a single point at a structure that r²SCAN relaxed in our DFT code, in a cell that a learned potential had quenched. A defect's structure is a minimum from a search about one site. It needn't be the lowest there, nor its charge the stable one. The cell has one defect for about 100 O, and a uniform background cancels any charge. Its O are matched to the perfect film's by the least movement, which also names any vacant site, and a distance from the defect is from the nearest of that site and its H. r²SCAN and LAK are meta-GGAs, and HSE06 is a screened hybrid. A quadrupole coupling, as NMR sees it, is C_Q = eQV_zz/h, where V_zz is the largest principal value in size of the electric field gradient at the nucleus, with the atoms at rest and no spin. η is that tensor's asymmetry, from 0 to 1, and near 1 the sign of C_Q means little. Q is 2.85783 for ²H, −25.58 for ¹⁷O, 772 for ¹¹⁵In, 107 for ⁷¹Ga and 122 for ⁶⁷Zn, in mb (Pyykkö, Mol. Phys. 116, 1328, 2018), the last good to 8%. The cores are frozen, so their polarisation is left out. The atoms described are any H, any hydroxyl's O, the nearest metal to any H on metal and, where electrons are trapped, the nearby metal or pair of metals whose spheres gain most s electrons in r²SCAN. Beside an H, those must also match the metals that hold the electrons in our DFT code. If that leaves no O or no metal, the most changed one is added, which is that within 4 Å whose 1s level the defect moves most, up or down. In, Ga and Zn count as bonded to O within 2.65, 2.35 and 2.5 Å, and to H within 2.45, 2.2 and 2.25, and H to O within 1.3.", "film's_making": "The film is modelled by 8 cubic, periodic and stoichiometric cells of 168 atoms, with no surface and no hydrogen of their own. A learned potential cooled each from a melt, at 10 K/ps from 1,900 to 700 K, at no pressure. r²SCAN relaxed the cells to zero pressure, though a cube keeps a shear stress of about 1 GPa, and aged them: it put a vacancy (neutral, and +2) or a proton at each O, or a hydride beside each metal atom, relaxed, undid that and relaxed again, and kept any form that was over 0.04 eV lower with no O–O or metal–metal bond. A wider search can still find lower ones. A sputtered or ALD film isn't made so, and its structure may differ.", "known_errors": "Against PySCF's r²SCAN with all electrons in 11 small molecules, the gradients at In, Ga and Zn were on average 10 to 12% too small with the usual potentials, and 2 to 4% with semicore ones, which free the next s and p shells. With either they were about 4% too small at O, and 3% too large at H. In four cells of amorphous InGaZnO₄, semicore potentials raised In's by 10%, Ga's by 9% and Zn's by 4%. No value here is corrected for that. In five defects' cells with the usual potentials, a cutoff of 600 eV or four k-points moved an element's in r²SCAN by under 1% on average. No larger cell was tried, and no second code has repeated a film.", "lab_check": "Against seven measured couplings of Zn, Ga and O in crystalline oxides and hydroxides, r²SCAN's median miss was 20%, which misses our bar of 15%, LAK's 20% and HSE06's 18%. r²SCAN's were 20 to 26% too small at three Ga, 43% at the one Zn, and up to 17% too large at three O. With semicore potentials, which we tried afterwards, its median miss was 18%. We found none at In or H, or in a film.", "series": "Quadrupole couplings: oxygen vacancies in amorphous InGaZnO₄", "cell": {"name": "cell 1, site 157", "atoms_with_no_defect": "In24 Ga24 Zn24 O96", "side_Å": 12.93, "film's_density_g/cm³": 5.84}, "charge": "0", "metals_about_the_vacant_site_in_the_perfect_film": "GaZn2", "atoms_within_4_Å_of_the_defect_or_described_below,_by_their_numbers_in_this_cell,_xyz_in_Å": "the vacant site: 0.00 0.00 0.00; Zn 64: 1.40 -0.66 -0.51; Ga 47: -0.63 0.33 -1.55; Zn 62: -0.07 1.57 0.84; O 91: -2.46 -0.62 0.14; Zn 58: -1.76 -0.80 1.90; O 138: -0.73 0.74 2.58; O 123: -0.85 -1.31 -2.37; O 146: 2.80 0.60 -0.42; O 87: 0.66 1.24 -2.58; O 139: -1.88 2.34 0.42; O 106: 1.04 2.94 0.03; O 107: -2.30 1.07 -2.03; Zn 48: 2.02 2.09 -1.48; Ga 34: -3.06 1.09 -0.34; O 95: 2.06 -2.21 -1.61; In 5: -2.33 -2.30 -1.10; O 99: -1.09 -2.62 1.97; Zn 54: 1.12 0.38 3.45; O 124: 1.88 1.89 2.56; O 148: 1.38 -1.54 3.24; Zn 60: 3.27 1.58 1.26", "nuclei": [{"nucleus": "¹⁷O of atom 138", "is": "the most changed O within 4 Å", "neighbours_(and_how_many_O_each_metal_has)": "Zn at 1.97 Å (4 O), Zn at 2.04 Å (3 O), Zn at 2.07 Å (4 O), In at 2.13 Å (5 O)", "from_the_defect_Å": 2.78, "in_the_perfect_film": "Zn at 1.97 Å (4 O), Zn at 2.05 Å (4 O), Zn at 2.06 Å (5 O), In at 2.09 Å (5 O)", "moved_from_there_Å": 0.13, "in_the_perfect_film_in_r²SCAN": {"C_Q_MHz": -2.14, "η": 1.0}, "C_Q_MHz": {"r²SCAN": -2.2, "LAK": -2.08, "HSE06": -2.35}, "η": {"r²SCAN": 0.75, "LAK": 0.72, "HSE06": 0.71}}, {"nucleus": "⁷¹Ga of atom 47", "is": "a metal with a share of the trapped electrons", "neighbours": "O at 1.85, 1.88 and 1.89 Å; nearest metal Zn at 2.48 Å", "from_the_defect_Å": 1.71, "in_the_perfect_film": "O at 1.83, 1.83, 1.85 and 1.86 Å; nearest metal Ga at 2.83 Å", "moved_from_there_Å": 0.14, "s_electrons_gained_in_r²SCAN": 0.07, "in_the_perfect_film_in_r²SCAN": {"C_Q_MHz": 8.4, "η": 0.82}, "C_Q_MHz": {"r²SCAN": -11.9, "LAK": -12.8, "HSE06": -12.9}, "η": {"r²SCAN": 0.95, "LAK": 0.86, "HSE06": 0.86}}, {"nucleus": "⁶⁷Zn of atom 64", "is": "a metal with a share of the trapped electrons", "neighbours": "O at 1.89 and 2.01 Å; nearest metal Ga at 2.48 Å", "from_the_defect_Å": 1.63, "in_the_perfect_film": "O at 1.89, 1.89 and 1.93 Å; nearest metal Ga at 2.88 Å", "moved_from_there_Å": 0.3, "s_electrons_gained_in_r²SCAN": 0.06, "in_the_perfect_film_in_r²SCAN": {"C_Q_MHz": 50.4, "η": 0.14}, "C_Q_MHz": {"r²SCAN": 40.7, "LAK": 41.7, "HSE06": 41.8}, "η": {"r²SCAN": 0.31, "LAK": 0.29, "HSE06": 0.31}}], "other_atoms_within_4_Å": {"columns": "the atom (and its neighbours), its distance from the defect in Å, C_Q in MHz in the perfect film in r²SCAN, the same here in r²SCAN, LAK and HSE06, and η here in r²SCAN", "rows": ["Zn 62 (3 O, was 5 O) 1.78 -18.0 -22.5 -22.6 -22.7 0.78", "O 91 (InGaZn) 2.54 4.29 4.33 4.07 4.55 0.66", "Zn 58 (4 O) 2.71 16.6 10.8 11.0 11.0 0.17", "O 123 (InGaZn) 2.84 2.78 3.10 2.92 3.17 0.56", "O 146 (Zn4) 2.89 -2.39 -1.46 -1.43 -1.50 0.14", "O 87 (Ga2Zn) 2.94 4.93 4.56 4.11 4.74 0.80", "O 139 (Ga2Zn) 3.03 5.28 4.76 4.46 4.91 0.37", "O 106 (GaZn2) 3.12 4.79 4.68 4.38 4.83 0.54", "O 107 (Ga2Zn) 3.25 5.23 5.14 4.87 5.31 0.39", "Zn 48 (4 O) 3.27 -12.3 -13.5 -13.7 -14.2 0.25", "Ga 34 (4 O) 3.27 -21.4 -23.2 -23.1 -24.1 0.65", "O 95 (InGaZn2) 3.42 2.37 2.85 2.69 2.98 0.29", "In 5 (5 O) 3.45 -164 -155 -154 -161 0.72", "O 99 (Ga2Zn) 3.46 4.97 4.67 4.40 4.82 0.64", "Zn 54 (4 O) 3.65 -17.5 -20.9 -21.2 -21.8 0.75", "O 124 (InZn2, was InZn3) 3.70 3.74 4.74 4.45 4.93 0.65", "O 148 (Ga2Zn) 3.84 5.11 5.11 4.82 5.25 0.13", "Zn 60 (4 O) 3.84 24.0 23.7 24.1 24.1 0.57"]}, "run_times": ["r²SCAN ground state, with core levels and field gradients, in VASP, 2 runs (167 to 168 atoms): 577 to 633 s each on 16 vCPUs (AMD EPYC).", "LAK ground state, with core levels and field gradients, in VASP (167 atoms): 1,050 s on 16 vCPUs (Intel Xeon).", "HSE06 ground state, with core levels and field gradients, in VASP (167 atoms): 2,894 s on 16 vCPUs (AMD EPYC)."]}